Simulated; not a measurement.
{"title": "Cl₂ breaking the Si–Si back bond of (*Si)₂(*SiH)SiH, on Si(100)-(2×1), with one H on each dimer atom", "sort": "cleavage of a back bond", "process": "chemical etching, by neutral molecules or atoms in a vacuum, with no ions, light or solvent", "equation": "(*Si)₂(*SiH)SiH + Cl₂(g) → (*Si)(*SiH)SiHCl + *SiCl", "notation": "A star marks an atom that is bound to the rest of the solid, a dot a dangling bond, and (g) one molecule or atom in the gas.", "surface": "Si(100)-(2×1), with one H on each dimer atom.", "molecules": ["Cl₂, chlorine"], "series": [{"series": "A molecule breaks one of a surface atom's bonds (the proton's relay: none; the surface: Si(100)-(2×1), with one H on each dimer atom; the site: 1; the bond: to *Si (a back bond); the atom's end groups: H; the atom's bonds to the solid: 3)", "what_changes": "the etchant", "here": "Cl₂"}, {"series": "A molecule breaks one of a surface atom's bonds (the etchant: Cl₂; the proton's relay: none; the surface: Si(100)-(2×1), with one H on each dimer atom; the site: 1; the atom's end groups: H; the atom's bonds to the solid: 3; the kind of bond: one to the solid)", "what_changes": "the bond", "here": "to *Si (a back bond)"}, {"series": "A molecule breaks one of a surface atom's bonds (the etchant: Cl₂; the proton's relay: none; the surface: Si(100)-(2×1), with one H on each dimer atom; the site: 1; the bond: to *Si (a back bond); the atom's bonds to the solid: 3)", "what_changes": "the atom's end groups", "here": "H"}, {"series": "A molecule breaks one of a surface atom's bonds (the etchant: Cl₂; the proton's relay: none; the atom's end groups: H; the atom's bonds to the solid: 3; the kind of bond: one to the solid)", "what_changes": "the surface and its site, and where an atom has unlike bonds the one that breaks", "here": "Si(100)-(2×1), with one H on each dimer atom; site 1; (*Si)₂(*SiH)SiH; bond to *Si (a back bond)"}], "method": {"slab": "The slab was cut from the bulk crystal, with 7 atomic layers and an H-capped back. The lowest 2 layers and their H are held. For this record DFT relaxed all but the 32 held atoms of the slab's 80 (Si₅₆H₂₄), in a periodic cell of 10.87 by 10.87 Å at 90° (1.18 nm²) that is 27.5 Å high.", "dft": "Plane-wave PAW DFT, with a cutoff of 510 eV (around which the plane waves fade out), a 2×2 mesh of k-points shifted from Γ by 0.5 and 0.5 of a step, Gaussian smearing of 0.01 eV and a dipole correction. Each gas is one molecule in a box, at the same cutoff. Structures were converged on r²SCAN+rVV10's own forces, to 0.03 eV/Å unless a doubt says otherwise, by our optimiser, in which a learned potential only chooses the next point. Each energy is then a single point with a search for lower electronic states, magnetic ones included. The values in HSE06-D3(BJ), rev-vdW-DF2 and RPBE are such single points on r²SCAN+rVV10's structures, and not those methods' own minima or saddles. RPBE has no dispersion term, so can put a state that dispersion binds, as it does a large adsorbed molecule, far too high.", "search": "Paths were searched with the potential PET-MAD (PET-MAD-S 1.6, learned from r²SCAN without spin), with D3(BJ) added. From 2 choices of reacting atoms it relaxed 112 poses with the bonds half made, tried to climb from 16 of them to saddles, and drove the bonds from 10 other starts, and found 5 paths, repeats included. 2 of the lowest paths were then tried in DFT. The record gives one that runs downhill from the gas if there is one, and otherwise the lowest, preferring those without side reactions. Each saddle has a negative curvature in DFT, and was followed down on both sides. A lower path, or another reaction altogether, may exist. Any barrier between the gas and the path's start wasn't searched for in DFT. Beside those counts, a second search from 40 new starts, with another learned potential, offered DFT no further path. Paths that begin after some other reaction were refused. That was so for 4 of the first search's tries, so another reaction may come first. The lowest product was also sought by a second search, from new starts.", "clusters": "A value “on a cluster” is the slab's in HSE06-D3(BJ), plus the named method's less HSE06-D3(BJ)'s on H20Cl2Si13, which is cut from each structure around the reacting atoms, with H on its 16 cut bonds. A gas is its own cluster. Those runs are the DFT code's, all-electron and scalar-relativistic, with the functionals in x2c-TZVPPall with added diffuse functions, and with no counterpoise correction. Whatever the cluster leaves out, such as most of a molecule's binding by dispersion, stays the hybrid's.", "zero_point_terms": "They are harmonic, from the vibrations of 12 atoms at and around the reacting bonds, with all the others held.", "warnings": "The optimiser's points go through the program's interface for dynamics, which can warn of a trajectory's energy whenever the search jumps to an unrelated structure. A real change of electronic state at a given structure shows against its single point, and is then listed as a doubt."}, "known_errors": ["Where 17 saddles from the same search were set against experiments, mostly for small molecules on silicon and metals, r²SCAN+rVV10's energy from the gas was off by 0.38 eV on average (70% of their mean size), and too low in 16. Against seven measured activation energies of eliminations from silanes, halodisilanes and germanes in the gas, r²SCAN+rVV10 with zero-point terms was off by 0.18 eV on average (8%), and missed our mark on the changes between like reactions (0.28 eV off, or about 100% of their mean size). On those molecules ωB97M-V (7%) and CCSD(T) (5%) met our marks. The highest step of one atom's removal didn't predict the measured activation energies of eight whole etches of Si and SiO₂, and missed our mark. Three of those, all by halogens or their atoms, had a stage for which no path to a stable product was found, and the other five were off by 0.8 eV on average (about 80%).", "In a random 44 steps with a whole barrier, a harder search from another seed moved that by a mean 0.04 eV (3%), and lowered no highest saddle by over 0.05 eV, but in two it found only a barrier 0.3 or 0.5 eV (5 or 48%) higher. Of eight with a partial or stray path, it lowered one by 1.05 eV (75% of those barriers' mean). Of 11 with no barrier, it gave a saddle in one. ", "Energies are electronic ones, extrapolated to no smearing, with no zero-point, thermal or entropy terms and no spin–orbit coupling. They hold for this slab and coverage, and the slab's size wasn't varied for this case."], "doubts": ["In this step both of the molecule's halves form new bonds. A step in which one atom is taken and the rest escapes as a radical wasn't searched, and may be easier.", "This is the flat monohydride, whereas a wafer that was last cleaned in HF is rougher and richer in H.", "Some of these results are doubtful; see the notes after them."], "reacting_bonds": {"mechanism_searched": "The reacting Si atom gains Cl, and the Si atom from which it parts gains Cl.", "site_and_mechanism": "directly", "bonds_to_form": ["Si49–Cl81", "Si41–Cl82"], "bonds_to_break": ["Cl81–Cl82", "Si49–Si41"]}, "outcome": "One saddle was found on the path.", "values": [{"quantity": "barrier, for a part of the step, with further reactions", "definition": "The energy of the saddle less that of the path's start. It isn't that of the equation as written, since other bonds have changed too (in the saddle, Si37–Si41 parted or parting).", "eV": {"r²SCAN+rVV10": 0.46, "HSE06-D3(BJ)": 0.67, "rev-vdW-DF2": 0.38, "RPBE": 0.65, "ωB97M-V on a cluster": null}, "agreement": "The slab's 3 methods with dispersion span 0.29 eV, or 63% of r²SCAN+rVV10's value.", "zero_point_term_to_add_eV": {"r²SCAN+rVV10": -0.02}}, {"quantity": "saddle's energy from the gas, for a part of the step, with further reactions", "definition": "The energy of the saddle less that of the reactants apart. It's negative where the saddle lies below the gas's level. It isn't that of the equation as written, since other bonds have changed too (in the saddle, Si37–Si41 parted or parting).", "eV": {"r²SCAN+rVV10": 0.2, "HSE06-D3(BJ)": 0.38, "rev-vdW-DF2": 0.09, "RPBE": 0.75, "ωB97M-V on a cluster": null}, "agreement": "The slab's 3 methods with dispersion agree on the sign, and span 0.29 eV, or 145% of r²SCAN+rVV10's value. RPBE, without dispersion, has the same sign as r²SCAN+rVV10.", "zero_point_term_to_add_eV": {"r²SCAN+rVV10": -0.01}}, {"quantity": "reverse barrier, for a part of the step, with further reactions", "definition": "The energy of the saddle less that of the path's end. It isn't that of the equation as written, since other bonds have changed too (in the saddle, Si37–Si41 parted or parting).", "eV": {"r²SCAN+rVV10": 2.35, "HSE06-D3(BJ)": 2.51, "rev-vdW-DF2": 2.11, "RPBE": 1.96, "ωB97M-V on a cluster": null}, "agreement": "The slab's 3 methods with dispersion span 0.40 eV, or 17% of r²SCAN+rVV10's value.", "zero_point_term_to_add_eV": {"r²SCAN+rVV10": -0.05}}, {"quantity": "largest rise, with further reactions", "definition": "Each method's own largest rise from one state to a later one, between the reactants and the products, among the states that it calculated. In r²SCAN+rVV10 it's from the path's start to the saddle. It isn't that of the equation as written, since other bonds have changed too (in the saddle, Si37–Si41 parted or parting).", "eV": {"r²SCAN+rVV10": 0.46, "HSE06-D3(BJ)": 0.67, "rev-vdW-DF2": 0.38, "RPBE": 0.75, "ωB97M-V on a cluster": null}, "agreement": "The slab's 3 methods with dispersion span 0.29 eV, or 63% of r²SCAN+rVV10's value.", "zero_point_term_to_add_eV": {"r²SCAN+rVV10": -0.02}}, {"quantity": "adsorption energy", "definition": "The energy of the path's start less that of the reactants apart. It's negative where the gas binds, before it reacts. Only places near the reacting sites were searched.", "eV": {"r²SCAN+rVV10": -0.26, "HSE06-D3(BJ)": -0.29, "rev-vdW-DF2": -0.29, "RPBE": 0.11, "ωB97M-V on a cluster": -0.19}, "agreement": "The slab's 3 methods with dispersion agree on the sign, and span 0.03 eV, or 12% of r²SCAN+rVV10's value. RPBE, without dispersion, has the opposite sign to r²SCAN+rVV10.", "zero_point_term_to_add_eV": {"r²SCAN+rVV10": 0.01}}, {"quantity": "reaction energy", "definition": "The energy of the path's end less that of the reactants apart. It's negative where the step releases energy. The product is the minimum in which this path ends, and may not be the lowest.", "eV": {"r²SCAN+rVV10": -2.16, "HSE06-D3(BJ)": -2.13, "rev-vdW-DF2": -2.02, "RPBE": -1.21, "ωB97M-V on a cluster": null}, "agreement": "The slab's 3 methods with dispersion agree on the sign, and span 0.14 eV, or 6% of r²SCAN+rVV10's value. RPBE, without dispersion, has the same sign as r²SCAN+rVV10.", "zero_point_term_to_add_eV": {"r²SCAN+rVV10": 0.04}}], "notes": ["Where two minima follow each other on the path, the saddle between them wasn't located. They can differ in conformation or in bonding.", "A separate search over sites and conformers found no product of this equation alone that lies more than 0.05 eV below this path's.", "No rate is given, since the barrier or the vibrations that were calculated don't support one.", "HSE06-D3(BJ)'s values, and those on a cluster that build on them, are less sure, since the program warned of the saddle (dispersion reference change).", "ωB97M-V on a cluster gave no energy for the saddle and the path's end. A closed shell or a doublet on the cluster can't stand for the slab's spin."], "states": {"about": "All of these are r²SCAN+rVV10's, unless a key names another method. An atom's number is its place in the cell, and a bonded neighbour is any atom within about 1.3 times the sum of the covalent radii, which at a saddle can be a mere contact. Energies count from the surface before the step, with any arriving gas far away. An imaginary wavenumber is from DFT's curvature along a direction that the optimiser's model gave, so its size is a lower limit. Stiff vibrations are the harmonic ones above 1300 cm⁻¹, of the atoms around the reacting bonds alone. Bader's charges are left out where their basins were doubtful, and on a slab with covalent bonds between like atoms, where their signs can mislead. Löwdin's are on another scale, and are too positive by the electrons that their orbitals miss, as their mean shows. Atoms' moments are Hirshfeld's. A slab's gap and edges are those of the whole thin slab at its k-points, surface states and underside included, so they aren't the material's own. Those points omit Γ, so they can overstate even the slab's gap, and serve only to compare states. Where a molecule has no bound empty level, its LUMO is a state of its box. The dipole is the whole cell's, and is positive where its positive end is on top.", "in_order": [{"state": "the surface before the step", "is": "a minimum", "lengths_Å": {"Si49–Si41": 2.36}, "stiff_vibrations_per_cm": [2155, 2160, 2163], "bonded_neighbours_Å": {"Si41": "Si37 2.35, Si49 2.36, Si50 2.36, Si34 2.38", "Si49": "H73 1.49, Si41 2.36, Si48 2.36, Si52 2.41"}, "loewdin_charges_e": {"Si41": 0.02, "Si49": 0.15, "mean of all atoms": 0.04}, "gap_eV": {"r²SCAN+rVV10": 1.69, "HSE06-D3(BJ)": 2.12}, "band_edges_from_the_vacuum_eV": {"r²SCAN+rVV10": {"highest_filled": -5.24, "lowest_empty": -3.56}, "HSE06-D3(BJ)": {"highest_filled": -5.49, "lowest_empty": -3.37}}, "dipole_e_Å": 0.04}, {"state": "the arriving gas", "is": "a molecule of Cl₂", "lengths_Å": {"Cl81–Cl82": 1.99}, "bonded_neighbours_Å": {"Cl81": "Cl82 1.99", "Cl82": "Cl81 1.99"}, "loewdin_charges_e": {"Cl81": 0.05, "Cl82": 0.05, "mean of all atoms": 0.05}, "homo_lumo_gap_eV": {"r²SCAN+rVV10": 3.47, "HSE06-D3(BJ)": 4.75}}, {"state": "the path's start", "is": "a minimum", "energy_eV": -0.26, "lengths_Å": {"Si49–Cl81": 5.35, "Si41–Cl82": 3.93, "Cl81–Cl82": 2.03, "Si49–Si41": 2.35}, "stiff_vibrations_per_cm": [2027, 2161, 2169], "bonded_neighbours_Å": {"Si41": "Si37 2.35, Si49 2.35, Si50 2.36, Si34 2.38", "Si49": "H73 1.51, Si48 2.35, Si41 2.35, Si52 2.41", "Cl81": "Cl82 2.03", "Cl82": "Cl81 2.03"}, "loewdin_charges_e": {"Si41": 0.02, "Si49": 0.17, "Cl81": -0.01, "Cl82": 0.03, "mean of all atoms": 0.04}, "gap_eV": {"r²SCAN+rVV10": 1.29, "HSE06-D3(BJ)": 1.96}, "dipole_e_Å": -0.08}, {"state": "intermediate 1", "is": "a minimum", "energy_eV": -0.22, "lengths_Å": {"Si49–Cl81": 5.72, "Si41–Cl82": 3.95, "Cl81–Cl82": 2.0, "Si49–Si41": 2.36}}, {"state": "the saddle", "is": "a saddle", "energy_eV": 0.2, "lengths_Å": {"Si49–Cl81": 5.58, "Si41–Cl82": 2.21, "Cl81–Cl82": 2.75, "Si49–Si41": 2.37}, "angles_deg": {"Cl82–Cl81–Si49": 25, "Si41–Si49–Cl81": 62, "Cl81–Cl82–Si41": 179, "Si49–Si41–Cl82": 92}, "imaginary_wavenumber_per_cm": 20, "stiff_vibrations_per_cm": [2172, 2180, 2182], "bonded_neighbours_Å": {"Si41": "Cl82 2.21, Si49 2.37, Si50 2.37, Si34 2.43", "Si49": "H73 1.49, Si48 2.35, Si41 2.37, Si52 2.39", "Cl81": "none", "Cl82": "Si41 2.21"}, "loewdin_charges_e": {"Si41": 0.2, "Si49": 0.17, "Cl81": -0.36, "Cl82": -0.18, "mean of all atoms": 0.04}, "moments_muB": {"cell": 0.0, "Cl81": 0.45, "Si37": -0.21}, "gap_eV": {"r²SCAN+rVV10": 0.38, "HSE06-D3(BJ)": 0.7}, "dipole_e_Å": -0.85, "other_bonds_since_the_reactants": "Si37–Si41 parted"}, {"state": "intermediate 2", "is": "a minimum", "energy_eV": -0.58, "lengths_Å": {"Si49–Cl81": 6.11, "Si41–Cl82": 2.1, "Cl81–Cl82": 4.07, "Si49–Si41": 2.37}, "stiff_vibrations_per_cm": [2162, 2166, 2169], "bonded_neighbours_Å": {"Si41": "Cl82 2.10, Si49 2.37, Si50 2.37, Si34 2.44", "Si49": "H73 1.49, Si48 2.35, Si41 2.37, Si52 2.39", "Cl81": "none", "Cl82": "Si41 2.10"}, "loewdin_charges_e": {"Si41": 0.32, "Si49": 0.12, "Cl81": -0.48, "Cl82": -0.21, "mean of all atoms": 0.04}, "gap_eV": {"r²SCAN+rVV10": 0.43, "HSE06-D3(BJ)": 0.82}, "dipole_e_Å": -0.69, "other_bonds_since_the_reactants": "Si37–Si41 parted"}, {"state": "the path's end", "is": "a minimum", "energy_eV": -2.16, "lengths_Å": {"Si49–Cl81": 2.07, "Si41–Cl82": 2.17, "Cl81–Cl82": 3.9, "Si49–Si41": 3.46}, "stiff_vibrations_per_cm": [2154, 2166, 2172], "bonded_neighbours_Å": {"Si41": "Cl82 2.17, Si34 2.34, Si50 2.35, Si37 2.45", "Si49": "H73 1.48, Cl81 2.07, Si52 2.34, Si48 2.45", "Cl81": "Si49 2.07", "Cl82": "Si41 2.17"}, "loewdin_charges_e": {"Si41": 0.32, "Si49": 0.5, "Cl81": -0.23, "Cl82": -0.24, "mean of all atoms": 0.04}, "gap_eV": {"r²SCAN+rVV10": 1.75, "HSE06-D3(BJ)": 2.19}, "dipole_e_Å": -0.17}]}, "structures": {"about": "Positions in Å of the reacting groups and the atoms that hold them, with the vacuum along +z. The minima and saddles are r²SCAN+rVV10's. The slab is periodic in its plane, so two bonded atoms may be printed a cell apart.", "the path's start": "Si34 2.71 8.16 12.49; Si37 5.44 5.44 12.23; Si41 4.16 6.72 13.73; Si48 1.42 3.99 13.72; Si49 3.24 4.91 14.90; Si50 5.95 7.65 14.95; Si52 4.94 3.21 14.93; H73 2.86 5.23 16.33; Cl81 2.11 8.81 18.37; Cl82 2.50 7.16 17.26", "the saddle": "Si34 2.73 8.14 12.50; Si37 5.49 5.38 12.23; Si41 3.93 6.94 14.24; Si48 1.45 3.97 13.71; Si49 3.25 4.80 14.98; Si50 6.08 7.62 14.98; Si52 4.97 3.14 14.92; H73 2.84 4.99 16.40; Cl81 1.66 9.21 18.01; Cl82 2.93 7.95 15.92", "the path's end": "Si34 2.71 8.30 12.32; Si37 5.26 5.40 12.42; Si41 4.08 7.07 13.77; Si48 1.63 3.94 13.87; Si49 3.44 4.16 15.51; Si50 6.00 7.73 14.95; Si52 5.19 2.70 14.99; H73 4.27 5.38 15.67; Cl81 2.66 14.70 17.40; Cl82 2.49 7.06 15.24"}, "notes_on_the_results": {"doubts": ["Si49–Si41 parted between intermediate 2 and the path's end, where no saddle was located, so the saddles given are those of other parts of the step.", "By intermediate 2, Si37–Si41 parted too. The equation doesn't show that, and the energies include it."]}, "run_times": ["search for the step's paths with the learned potential PET-MAD and D3(BJ) (82 atoms): 1,897 s on 16 vCPUs (Intel Xeon).", "starts for a second search with the learned potential PET-MAD and D3(BJ) (82 atoms): 275 s on 8 vCPUs (AMD EPYC).", "searches for saddles and their ends with a learned potential, and not DFT (82 atoms): 208 s on one shared H100.", "r²SCAN+rVV10 relaxation, with the learned potential PET-MAD choosing the steps, 5 runs (80 to 82 atoms): 22 to 126 s each on 16 vCPUs (AMD EPYC, Intel Xeon).", "r²SCAN+rVV10 single point, with a search for lower electronic states, 16 runs (80 to 82 atoms): 44 to 224 s each on 16 vCPUs (AMD EPYC, Intel Xeon).", "r²SCAN+rVV10 relaxation of a molecule in the DFT code, with the learned potential PET-MAD choosing the steps (2 atoms): 10 s on 8 vCPUs (AMD EPYC).", "r²SCAN+rVV10 single point of a molecule in the DFT code, with a search for lower electronic states (2 atoms): 13 s on 8 vCPUs (AMD EPYC).", "r²SCAN+rVV10 search for saddles and their ends in the DFT code, with the learned potential PET-MAD choosing the steps, 2 runs (82 atoms): 7,186 to 7,867 s each on 16 vCPUs (AMD EPYC).", "search for the lowest product with the learned potential PET-MAD and D3(BJ) (82 atoms): 108 s on 16 vCPUs (AMD EPYC).", "first guesses at the step's saddles with the learned potential PET-MAD and D3(BJ) (82 atoms): 159 s on 16 vCPUs (Intel Xeon).", "relaxations with a learned potential, and not DFT (82 atoms): 31 s on one shared H100.", "checks of the proposed structures with the learned potential PET-MAD and D3(BJ) (82 atoms): 16 s on 8 vCPUs (AMD EPYC).", "rev-vdW-DF2 single point of a molecule in the DFT code, with a search for lower electronic states (2 atoms): 9 s on 8 vCPUs (AMD EPYC).", "RPBE single point of a molecule in the DFT code, with a search for lower electronic states (2 atoms): 5 s on 8 vCPUs (AMD EPYC).", "HSE06-D3(BJ) single point of a molecule in the DFT code, with a search for lower electronic states (2 atoms): 9 s on 8 vCPUs (AMD EPYC).", "rev-vdW-DF2 single point, with a search for lower electronic states (80 atoms): 30 s on 16 vCPUs (AMD EPYC).", "RPBE single point, with a search for lower electronic states (80 atoms): 33 s on 16 vCPUs (AMD EPYC).", "HSE06-D3(BJ) single point, with a search for lower electronic states (80 atoms): 14 s on one H200.", "rev-vdW-DF2 single points on 4 structures in the DFT code, with a search for lower electronic states (82 atoms): 228 s on 16 vCPUs (AMD EPYC).", "RPBE single points on 4 structures in the DFT code, with a search for lower electronic states (82 atoms): 477 s on 16 vCPUs (Intel Xeon).", "HSE06-D3(BJ) single points on 4 structures in the DFT code, with a search for lower electronic states (82 atoms): 54 s on one H200.", "r²SCAN+rVV10 force constants by finite differences in the DFT code, 5 runs (80 to 82 atoms): 245 to 2,582 s each on 16 vCPUs (AMD EPYC, Intel Xeon).", "r²SCAN+rVV10 force constants by finite differences in the DFT code (2 atoms): 23 s on 8 vCPUs (AMD EPYC).", "single points of a molecule or a capped cluster in HSE06-D3(BJ), ωB97M-V, r²SCAN+rVV10, in a triple-zeta basis, in the DFT code, 4 runs (2 to 35 atoms): 3 to 276 s each on 8 vCPUs (AMD EPYC)."]}